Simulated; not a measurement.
{"series": "Core levels after adsorption of OHx on hydroxylated monoclinic HfO₂(-111), with 2.3 terminal OH and 2.3 bridging OH per nm²", "what_changes": "the number of H", "about": "These values are gathered from the members' own records, and the series may have further members that aren't given here. A pair of members is compared in the methods that have both. The methods disagree on it if two put it in opposite orders, each by more than any stated margin, and it's otherwise too close to tell if one is within that margin. Signs are counted likewise. A percentage is null where the mean size is within the margin. Agreement between methods doesn't show that they're right.", "quantities": [{"quantity": "O 1s binding energy from the clean face's vacuum level, in eV", "methods_and_checks": ["Plane-wave PAW DFT in VASP 6.6.1, as the difference of total energies with and without a core hole, corrected on a surface for the hole's periodic images. Each functional takes the same structure, which r²SCAN+rVV10 in our DFT code relaxed, mostly from a learned potential's proposal. Each element's binding energies are tied to one measured line, so the functionals' agreement on their size shows little, and it's their changes between members that test them. The runs have a frozen core, and on our test molecules r²SCAN's 2p shifts of Al, Si, P and S were on average 6 to 7% larger than all-electron PySCF's, by up to 0.6 eV, and some metals' were off by as large a share or more. A small shift whose initial- and final-state parts nearly cancel can be off by a larger one. A member with unlike atoms of an element gives the sort that its note names. Unless the quantity names an element, that atom can be of another element from one member to the next, as the one that binds comes first. Outside metals each face has its own zero, its vacuum level, so a change of binding energy between faces includes that of their potentials, and spectra wouldn't show it as it stands. Members can differ in their site and coverage, and their own records have the known errors."], "members": [{"member": "O", "note": "1s of O, bonded to O and 2 Hf of the surface; its own record has a doubt; its sort is unchecked against measurements. Its energy was slow to settle, probably as electrons drifted into a level that the hole pulls down, so every functional's value may include some or all of that transfer.", "r²SCAN": 537.43, "HSE06": 537.58, "PBEsol": 537.49}, {"member": "H2O", "note": "1s of O in H2O, bonded to 2 H, and to Hf of the surface; its sort is unchecked against measurements", "r²SCAN": 538.45, "HSE06": 538.47, "PBEsol": 538.35}], "agreement": {"margin": 0.1, "all methods": {"on_each_member's_sign": {"agree": 2, "disagree": 0}, "on_each_pair's_order": {"agree": 1, "disagree": 0}}, "HSE06 against r²SCAN": {"on_each_member's_sign": {"agree": 2, "disagree": 0}, "on_each_pair's_order": {"agree": 1, "disagree": 0}, "mean_difference": 0.085, "mean_absolute_difference_as_percent_of_the_mean_size": 0.0, "mean_absolute_difference_in_changes_between_members_as_percent_of_their_mean_size": 12.7}, "PBEsol against r²SCAN": {"on_each_member's_sign": {"agree": 2, "disagree": 0}, "on_each_pair's_order": {"agree": 1, "disagree": 0}, "mean_difference": -0.02, "mean_absolute_difference_as_percent_of_the_mean_size": 0.0, "mean_absolute_difference_in_changes_between_members_as_percent_of_their_mean_size": 15.7}}}, {"quantity": "shift from the substrate's own line, of a surface atom that the species has changed, in eV", "methods_and_checks": ["Plane-wave PAW DFT in VASP 6.6.1, as the difference of total energies with and without a core hole, corrected on a surface for the hole's periodic images. Each functional takes the same structure, which r²SCAN+rVV10 in our DFT code relaxed, mostly from a learned potential's proposal. Each element's binding energies are tied to one measured line, so the functionals' agreement on their size shows little, and it's their changes between members that test them. The runs have a frozen core, and on our test molecules r²SCAN's 2p shifts of Al, Si, P and S were on average 6 to 7% larger than all-electron PySCF's, by up to 0.6 eV, and some metals' were off by as large a share or more. A small shift whose initial- and final-state parts nearly cancel can be off by a larger one. A member with unlike atoms of an element gives the sort that its note names. Unless the quantity names an element, that atom can be of another element from one member to the next, as the one that binds comes first. Outside metals each face has its own zero, its vacuum level, so a change of binding energy between faces includes that of their potentials, and spectra wouldn't show it as it stands. Members can differ in their site and coverage, and their own records have the known errors."], "members": [{"member": "O", "note": "4f7/2 of surface Hf bonded to 6 O, and to O of the species; its sort is unchecked against measurements", "r²SCAN": 0.06, "HSE06": 0.08, "PBEsol": 0.05}, {"member": "H2O", "note": "4f7/2 of surface Hf bonded to 6 O, and to O of the species; its sort is unchecked against measurements", "r²SCAN": 0.15, "HSE06": 0.17, "PBEsol": 0.15}], "agreement": {"margin": 0.1, "all methods": {"on_each_member's_sign": {"agree": 1, "disagree": 0, "too_close_to_tell": 1}, "on_each_pair's_order": {"agree": 0, "disagree": 0, "too_close_to_tell": 1}}, "HSE06 against r²SCAN": {"on_each_member's_sign": {"agree": 1, "disagree": 0, "too_close_to_tell": 1}, "on_each_pair's_order": {"agree": 0, "disagree": 0, "too_close_to_tell": 1}, "mean_difference": 0.02, "mean_absolute_difference_as_percent_of_the_mean_size": 19.0, "mean_absolute_difference_in_changes_between_members_as_percent_of_their_mean_size": null}, "PBEsol against r²SCAN": {"on_each_member's_sign": {"agree": 1, "disagree": 0, "too_close_to_tell": 1}, "on_each_pair's_order": {"agree": 0, "disagree": 0, "too_close_to_tell": 1}, "mean_difference": -0.005, "mean_absolute_difference_as_percent_of_the_mean_size": 4.8, "mean_absolute_difference_in_changes_between_members_as_percent_of_their_mean_size": null}}}]}